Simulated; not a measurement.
{"formula": "Y3GaSi3", "space_group": "Imm2", "property": "relaxed structure and formation energy", "method": {"name": "r²SCAN", "program": "dft", "known_error": "On alloys and other crystals with few anions or none in our tests, it missed measured formation enthalpies by 0.05 eV per atom and volumes by 1.5% on average. Its competing phases and elements may have used one too. Put on one zero, their energies agreed within 0.13 meV per atom in nine of ten, but about one magnetic run in fifty ended in another state."}, "notes": ["A learned potential took the relaxation's first steps, and DFT finished it. No distortion of lower symmetry was looked for, except any that an order of spins or orbitals brings, so the crystal may be unstable against one.", "The hull is built from a list of measured and predicted phases of these elements, in the same method. Most of those were relaxed by a learned potential and then loosely by DFT, which in a few left the potential's cell as it was.", "In our tests the cohesive energies of 22 transition metals missed by 0.4 eV per atom on average, and a compound carries its elements' errors in proportion.", "The states at the Fermi level are averaged over about 0.1 eV.", "A label such as Y1 counts that element's sites, in the structure's order.", "Our list of phases has no other structure of this formula, so none was compared."], "structure": {"cell": {"a": 3.889, "b": 4.241, "c": 17.817}, "sites": [["Y", "2a", 0, 0, 0], ["Y", "2a", 0, 0, 0.3701], ["Y", "2b", 0, 0.5, 0.6806], ["Ga", "2b", 0, 0.5, 0.2506], ["Si", "2a", 0, 0, 0.5366], ["Si", "2a", 0, 0, 0.8325], ["Si", "2b", 0, 0.5, 0.1173]], "relaxed_in": "r²SCAN", "before_relaxation": {"source": "a calculated one from the Alexandria database", "space_group": "Imm2", "cell": {"a": 3.904, "b": 4.228, "c": 17.88}, "sites": [["Y", "2a", 0, 0, 0], ["Y", "2a", 0, 0, 0.3704], ["Y", "2b", 0, 0.5, 0.6801], ["Ga", "2b", 0, 0.5, 0.2509], ["Si", "2a", 0, 0, 0.5362], ["Si", "2a", 0, 0, 0.8335], ["Si", "2b", 0, 0.5, 0.1169]]}}, "values": {"formation_energy_eV_per_atom": -0.815, "energy_above_hull_meV_per_atom": 13, "cohesive_energy_eV_per_atom": 4.99, "band_gap_eV": 0.0, "states_at_fermi_level_per_eV_per_atom": 0.36, "unenhanced_sommerfeld_coefficient_mJ_per_K2_per_mol_of_atoms": 0.84, "density_g_per_cm3": 4.75, "volume_Å3_per_atom": 20.99, "magnetic_order": "none", "dimensions_of_bonding": 3, "is_polar": true, "nearest_neighbours_Å": {"Ga–Si": 2.38, "Si–Si": 2.42, "Y–Si": 2.95}, "neighbours": {"Y1": "7 Si (4 at 2.95 and 3 at 2.98 Å) and 6 Y (4 at 3.69 and 2 at 3.76 Å)", "Y2": "5 Si (4 at 2.95 and 1 at 2.97 Å), 2 Ga at 3.00 Å and 4 Y at 3.69 Å", "Y3": "8 Si (4 at 3.09, 2 at 3.33 and 2 at 3.44 Å) and 4 Ga at 3.14 Å", "Ga": "3 Si (1 at 2.38 and 2 at 2.43 Å) and 6 Y (2 at 3.00 and 4 at 3.14 Å)", "Si1": "2 Si at 2.42 Å (107° apart) and 7 Y (4 at 2.95, 1 at 2.97 and 2 at 3.33 Å)", "Si2": "2 Ga at 2.43 Å (106° apart) and 7 Y (4 at 2.95, 1 at 2.98 and 2 at 3.44 Å)", "Si3": "1 Ga at 2.38 Å, 2 Si at 2.42 Å and 6 Y (2 at 2.98 and 4 at 3.09 Å)"}, "shortest_distances_of_other_pairs_Å": {"Ga–Ga": 3.89}, "lowest_mixture_of_other_formulas": [{"formula": "YSi", "space_group": "Cmcm", "share_of_atoms": 0.571, "formation_energy_eV_per_atom": -0.9, "structure_is_from": "the Materials Project"}, {"formula": "YGaSi", "space_group": "Imma", "share_of_atoms": 0.429, "formation_energy_eV_per_atom": -0.733, "structure_is_from": "Alexandria"}], "energy_above_that_mixture_meV_per_atom": 13}, "notes_on_the_results": {"notes": ["The formation energy is relative to hcp Y (ferromagnetic in r²SCAN, unlike the real metal; the moments lower it by about 40 meV per atom), α-Ga and diamond Si.", "The relaxed crystal is itself among the listed phases, one from Alexandria.", "No lower state came from starting with parallel or opposed spins."]}, "run_times": {"relaxation_and_ground_state": ["The learned potential PET-MAD, first guess at the structure, which DFT may not use (7 atoms): 21 s on 4 vCPUs (AMD EPYC).", "r²SCAN single point, 10 runs (7 atoms): from 9 s (240 k-points, light settings) to 27 s (640 k-points) on 4 vCPUs (AMD EPYC), summing to 2.8 min.", "r²SCAN single point, 4 runs (14 atoms, spin-polarised, light settings): from 17 s (120 k-points) to 21 s (144 k-points) on 16 vCPUs (AMD EPYC), summing to 76 s.", "r²SCAN relaxation (7 atoms, 320 k-points, 5 steps): 12 s on 16 vCPUs (AMD EPYC).", "r²SCAN single point with band energies (7 atoms, 320 k-points, bands at 282 k-points): 15 s on 16 vCPUs (AMD EPYC).", "Together these used 40 vCPU-minutes."]}}